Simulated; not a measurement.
{"formula": "ZnGa2O4", "space_group": "Imma", "property": "elastic stiffness", "method": {"name": "r²SCAN, from the stresses under strains of about 1% with the atoms relaxed, at 0 K", "program": "dft", "known_error": "In our tests of r²SCAN on semiconductors and insulators without moments, the bulk modulus was typically 6% from the measured one (167 crystals), and the shear modulus 4%, mostly too high (57)."}, "notes": ["The constants are the independent ones, in Voigt's notation, with x along a and y in the plane of a and b.", "The first three moduli are a polycrystal's, as Hill's means of Reuss's and Voigt's bounds, and they give the sound speeds and the Debye temperature. The hydrostatic bulk modulus is a single crystal's, in the limit of zero pressure. The minimum conductivity is Cahill's estimate of what vibrations alone would carry in the same solid fully disordered, at high temperature, and isn't the crystal's.", "An elastically stable crystal can still have unstable vibrations.", "The remaining notes are on the crystal's structure and ground state.", "The gap of an oxide of Zn, Cd, In or tetravalent Sn in r²SCAN is often half the real one."], "values": {"bulk_modulus_GPa": 205, "shear_modulus_GPa": 87.8, "young_modulus_GPa": 231, "poisson_ratio": 0.31, "elastically_stable": true, "elastic_constants_GPa": {"C11": 329, "C12": 108, "C13": 166, "C22": 347, "C23": 168, "C33": 289, "C44": 120, "C55": 110, "C66": 57.9}, "density_g_per_cm3": 6.22, "hydrostatic_bulk_modulus_GPa": 205, "bulk_modulus_bounds_GPa": [205, 205], "shear_modulus_bounds_GPa": [83.1, 92.5], "universal_anisotropy_index": 0.57, "bulk_over_shear_modulus": 2.34, "young_moduli_along_x_y_z_GPa": [233, 250, 164], "linear_compressibilities_along_x_y_z_per_TPa": [1.74, 1.6, 1.53], "longitudinal_sound_speed_km_per_s": 7.2, "transverse_sound_speed_km_per_s": 3.76, "mean_sound_speed_km_per_s": 4.2, "debye_temperature_K": 576, "minimum_lattice_thermal_conductivity_W_per_m_K": 1.7}, "measured": ["Measured on Zn(GaO2)2 (Fd-3m): Young's modulus 227 GPa (polycrystal).", "Measured on ZnGa2O4 (spinel, Fd-3m): bulk modulus 233 GPa.", "Measured on ZnGa2O4 (Fd-3m): density 6.1544 g/cm³."], "structure": {"cell": {"a": 5.811, "b": 5.934, "c": 8.328}, "sites": [["Zn", "4c", 0.25, 0.25, 0.25], ["Ga", "4a", 0, 0, 0], ["Ga", "4e", 0, 0.25, 0.6347], ["O", "8h", 0, 0.005, 0.2354], ["O", "8i", 0.2352, 0.25, 0.9979]], "relaxed_in": "r²SCAN", "starting_structure": "a guess, made by putting other elements into another crystal's structure, and relaxing or resizing it with learned potentials"}, "ground_state": {"method": "r²SCAN", "program": "dft", "energy_above_hull_meV_per_atom": 57, "magnetic_order": "none"}, "notes_on_the_results": {"notes": ["The remaining notes are on the crystal's structure and ground state.", "The crystal lies 57 meV per atom above another structure of this formula, one from the Materials Project in space group Fd-3m."]}, "run_times": {"this_property": ["r²SCAN relaxation in a fixed cell for the elastic constants, 6 runs (14 atoms, 5×5×5 k-mesh, 4 steps): 8 to 13 s each on 16 vCPUs (AMD EPYC), summing to 57 s."]}}